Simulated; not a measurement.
{"formula": "CaPb2Sn3Se6", "space_group": "C2/m", "property": "orbital make-up of the electronic states", "method": {"name": "r²SCAN+rVV10, with Löwdin's projections of the states", "program": "our DFT code", "known_error": "In our tests on 61 crystals, our DFT code and VASP agreed within 0.05 eV on a centre and 1 point on a share nine times in ten, but another choice of orbitals often changes a share by 10 to 60% of itself, and typically moves a centre by 0.1 eV, or by 0.3 for an early metal's d and 0.7 for a metal's p."}, "notes": ["Our DFT code projects the states on free atoms' orbitals, made orthogonal by Löwdin's method, and our own script averages over energy, so counts and shares are approximate.", "A shell's centre is the mean energy of the middle 80% of its filled states, over all its element's atoms, and its marks are the means around their 10% and 90% points. Its count includes its share of the bonds, so a formally empty shell has one too.", "Energies are from the valence-band top, and states are counted down to −17 eV. A shell may have gaps between its marks, so its centre is a mean and needn't be a level. Weight in a distant band can pull a mark far out, and the centre too.", "The shares of the highest filled and the lowest empty state are means over any states that are degenerate with them. Those within 0.3 eV can differ, since a flatter band nearby can outweigh that state.", "The rest of the states lies in shells that aren't named, such as most elements' outer s, or in no orbital, as between the atoms. Most metals' empty p shells aren't projected on, so their neighbours' counts and shares take in part of that weight.", "The empty d shell of Ca is projected on for the shares, and not for the counts.", "The d shell of Ca is wide enough to take in part of the neighbours' states, so its weight in the filled states can be too high.", "These states are calculated without spin–orbit coupling, which would split Pb 6p, Se 4p and Sn 5p, and could mix or swap the make-up of the band edges.", "The remaining notes are on the crystal's structure and ground state.", "The ground state's two gaps alone don't show whether spin–orbit coupling has inverted the bands.", "Without spin–orbit coupling, the gap in r²SCAN+rVV10 of a compound of Pb, Bi or Po can be far wider than the real one, as it is in PbTe and Bi₂Te₃.", "With spin–orbit coupling a gap in r²SCAN+rVV10 is usually too narrow, unless the bands are inverted, so it needn't be nearer the real one than the gap without."], "structure": {"cell": {"a": 18.645, "b": 4.264, "c": 8.557, "beta": 103.22}, "sites": [["Ca", "2a", 0, 0, 0], ["Pb", "4i", 0.3334, 0, 0.6679], ["Sn", "2c", 0, 0, 0.5], ["Sn", "4i", 0.3358, 0, 0.165], ["Se", "4i", 0.163, 0, 0.074], ["Se", "4i", 0.1646, 0, 0.5856], ["Se", "4i", 0.497, 0, 0.2432]], "relaxed_in": "r²SCAN+rVV10", "starting_structure": "a calculated one from the Alexandria database"}, "values": {"filled_shells": {"Pb 6s": {"electrons_per_atom": 1.9, "centre_eV": -7.86, "lower_mark_eV": -9.8, "upper_mark_eV": -2.1}, "Pb 6p": {"electrons_per_atom": 1.7, "centre_eV": null, "lower_mark_eV": null, "upper_mark_eV": -1.2}, "Sn 5s": {"electrons_per_atom": 1.9, "centre_eV": -5.89, "lower_mark_eV": -8.7, "upper_mark_eV": -0.8}, "Sn 5p": {"electrons_per_atom": 1.7, "centre_eV": null, "lower_mark_eV": null, "upper_mark_eV": -2.1}, "Se 4p": {"electrons_per_atom": 4.7, "centre_eV": -2.93, "lower_mark_eV": -5.8, "upper_mark_eV": -1.2}}, "shares_within_0.3_eV_of_the_valence_band_top_percent": {"Se 4p": 55, "Sn 5s": 20, "Pb 6s": 8, "Pb 6p": 5, "Sn 5p": 5, "Ca 3d": 3, "the rest": 4}, "shares_within_0.3_eV_of_the_conduction_band_bottom_percent": {"Sn 5p": 37, "Pb 6p": 33, "Se 4p": 8, "Sn 5s": 1, "Pb 6s": 1, "the rest": 20}, "shares_of_the_highest_filled_state_percent": {"Se 4p": 59, "Sn 5s": 22, "Pb 6s": 10, "Ca 3d": 3, "Sn 5p": 2, "Pb 6p": 1, "the rest": 3}, "shares_of_the_lowest_empty_state_percent": {"Sn 5p": 42, "Pb 6p": 28, "Se 4p": 7, "Sn 5s": 1, "the rest": 22}}, "ground_state": {"method": "r²SCAN+rVV10", "program": "our DFT code", "energy_above_hull_meV_per_atom": 43, "magnetic_order": "none"}, "notes_on_the_results": {"notes": ["Part of Pb 6p lies far down, among the s bands, which pull its lower mark down to −12.7 eV, and can pull its centre too, which comes out at −4.26 eV, so neither is given as a value.", "Part of Sn 5p lies far down, among the s bands, which pull its lower mark down to −12.8 eV, and can pull its centre too, which comes out at −4.50 eV, so neither is given as a value."]}, "run_times": {"this_property": ["Our DFT code, r²SCAN+rVV10 single point with density of states, 2 runs (12 atoms, 196 k-points, 1,372-point k-mesh for the density of states): 1.8 to 2.6 min each on 16 vCPUs (Intel Xeon).", "Of these, the runs added for the analysis of the shells (methods run: r²SCAN+rVV10) used 29 vCPU-minutes.", "Of these, the runs added for the analysis of the band edges (methods run: r²SCAN+rVV10) used 41 vCPU-minutes.", "A calculation may also rest on runs that weren't added for it."]}}